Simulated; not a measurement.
{"formula": "TiNbO4", "space_group": "I-4m2", "property": "relaxed structure and formation energy", "method": {"name": "r²SCAN+U (U = 1.4 eV on Ti)", "program": "dft", "known_error": "On oxides and halides with a U in our tests, it missed measured formation enthalpies by 0.03 eV per atom and volumes by 1% on average. Its competing phases and elements may have used any of our builds. Put on one zero, their energies agreed within 0.13 meV per atom in nine of ten, but about one magnetic run in fifty ended in another state."}, "notes": ["The hull is built from a list of measured and predicted phases of these elements, in the same method. Most of those were relaxed by a learned potential and then loosely by DFT, which in a few left the potential's cell as it was.", "The energies of the metals with a U, and of O₂, F₂ and Cl₂, each have a shift that is fitted to measured formation enthalpies.", "The states at the Fermi level are averaged over about 0.1 eV.", "A label such as O1 counts that element's sites, in the structure's order.", "The formation energy is relative to Ti's fitted energy, bcc Nb and O₂'s fitted energy.", "r²SCAN+U can choose the wrong magnetic order, or give one to a crystal that really has none.", "A U can give moments to a compound with one d electron that really has none, as it does the metal SrVO₃, and VO₂, whose ions really pair."], "caution": "Some of these results are doubtful; see the notes after them.", "values": {"formation_energy_eV_per_atom": -3.075, "energy_above_hull_meV_per_atom": 34, "band_gap_eV": 0.0, "states_at_fermi_level_per_eV_per_atom": 0.22, "unenhanced_sommerfeld_coefficient_mJ_per_K2_per_mol_of_atoms": 0.51, "density_g_per_cm3": 4.52, "volume_Å3_per_atom": 12.54, "magnetic_order": "ferromagnetic", "kind_of_order_is_decided_in_this_method": false, "net_moment_μB_per_formula_unit": 0.82, "dimensions_of_bonding": 3, "is_polar": false, "nearest_neighbours_Å": {"Nb–O": 1.98, "Ti–O": 2.01}, "neighbours": {"Ti": "6 O (4 at 2.01 and 2 at 2.06 Å)", "Nb": "6 O (2 at 1.98 and 4 at 2.00 Å) [NbO₆ octahedron, angles 79 to 101°]", "O1": "2 Nb at 2.00 Å and 1 Ti at 2.06 Å", "O2": "1 Nb at 1.98 Å and 2 Ti at 2.01 Å"}, "shortest_distances_of_other_pairs_Å": {"Ti–Nb": 3.14, "Ti–Ti": 3.92, "Nb–Nb": 3.92}, "lowest_mixture_of_other_formulas": [{"formula": "Ti15NbO32", "space_group": "P-4m2", "share_of_atoms": 0.533, "formation_energy_eV_per_atom": -3.277, "structure_is_from": "the Materials Project"}, {"formula": "NbO2", "space_group": "I4_1/a", "share_of_atoms": 0.467, "formation_energy_eV_per_atom": -2.891, "structure_is_from": "the Materials Project"}], "energy_above_that_mixture_meV_per_atom": 22}, "structure": {"cell": {"a": 3.917, "c": 9.807}, "sites": [["Ti", "2a", 0, 0, 0], ["Nb", "2c", 0, 0.5, 0.25], ["O", "4e", 0, 0, 0.2101], ["O", "4f", 0, 0.5, 0.048]], "relaxed_in": "r²SCAN+U (U = 1.4 eV on Ti)", "before_relaxation": {"source": "a calculated one from the Alexandria database", "space_group": "I-4m2", "cell": {"a": 3.942, "c": 9.865}, "sites": [["Ti", "2a", 0, 0, 0], ["Nb", "2c", 0, 0.5, 0.25], ["O", "4e", 0, 0, 0.206], ["O", "4f", 0, 0.5, 0.0418]]}}, "notes_on_the_results": {"notes": ["A learned potential took the first steps in at least one of the crystal's relaxations, and DFT finished the one that gave this structure. No distortion of lower symmetry was looked for, except any that an order of spins or orbitals brings, so the crystal may be unstable against one.", "Through its 6 O, Ti shares edges with 4 Nb, and corners with 4 Ti (Ti–O–Ti 153°). Through its 6 O, Nb shares edges with 4 Ti, and corners with 4 Nb (Nb–O–Nb 157°).", "The crystal lies 34 meV per atom above another structure of this formula, one from Alexandria in space group C2/m. That structure has a formation energy of −3.109 eV per atom and 13.1 Å³ per atom, and is listed with 12 atoms in its primitive cell. On its own mesh of k-points, that structure's gap is 0.8 eV in r²SCAN+U (a full calculation may find another magnetic order, and a gap that differs by about 1 eV).", "The magnetic order is undecided, since the lowest states are too close to rank with confidence.", "Occupations of the d shells' natural orbitals, out of 1 for each spin, with U = 1.4 eV on Ti: Ti, majority 0.77, 0.24, 0.22, 0.13 × 2 and minority 0.22 × 2, 0.11 × 2, 0.09.", "The electrons with a U may settle in several states, and this is the lowest that a search found in this cell.", "Its electrons could fill whole bands, but these overlap the next by at least 1.16 eV.", "The crystal comes out as a metal with its U, which suits insulators: a U favours moments, and an order of charges or orbitals that would open a gap can be missed."]}, "run_times": {"relaxation_and_ground_state": ["The learned potential PET-MAD, first guess at the structure, which DFT may not use (6 atoms): 14 s on 4 vCPUs (AMD EPYC).", "r²SCAN+U single point, 17 runs: from 6 s (6 atoms, 64 k-points, spin-polarised, light settings) to 22 s (12 atoms, 196 k-points, spin-polarised, light settings) on 4 vCPUs (AMD EPYC), summing to 3.6 min.", "r²SCAN+U single point, 7 runs (spin-polarised): from 11 s (12 atoms, 240 k-points, light settings) to 2.1 min (24 atoms, 576 k-points) on 16 vCPUs (AMD EPYC), summing to 3.6 min.", "r²SCAN+U search for the lowest filling of the orbitals, 4 runs (6 atoms, 32 k-points, spin-polarised, light settings): 6 to 45 s each on 4 vCPUs (AMD EPYC), summing to 96 s.", "r²SCAN+U search for the lowest filling of the orbitals (6 atoms, 32 k-points, spin-polarised, light settings): 2 s on 16 vCPUs (Intel Xeon).", "r²SCAN+U relaxation, 3 runs (6 atoms): from 17 s (200 k-points, spin-polarised, 6 steps) to 53 s (512 k-points, spin-polarised, 11 steps) on 4 vCPUs (AMD EPYC), summing to 93 s.", "r²SCAN+U relaxation, 7 runs: from 14 s (6 atoms, 1,125 k-points, 6 steps) to 2.0 min (24 atoms, 120 k-points, spin-polarised, 15 steps) on 16 vCPUs (AMD EPYC), summing to 4.9 min.", "r²SCAN+U relaxation (6 atoms, 512 k-points, spin-polarised, 4 steps): 10 s on 16 vCPUs (Intel Xeon).", "r²SCAN+U single point (6 atoms, 400 k-points, light settings): 8 s on 4 vCPUs (Intel Xeon).", "r²SCAN+U single point, 17 runs (spin-polarised): from 5 s (6 atoms, 75 k-points, light settings) to 5.0 min (24 atoms, 576 k-points) on 16 vCPUs (Intel Xeon), summing to 14 min.", "r²SCAN+U single point with band energies (6 atoms, 2,304 k-points, bands at 284 k-points, spin-polarised): 14 s on 16 vCPUs (Intel Xeon).", "Together these used 6.7 vCPU-hours."]}}